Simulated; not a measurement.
{"formula": "CaGeIrO6", "space_group": "P-31c", "property": "lattice thermal conductivity", "of": {"temperature_K": 600}, "method": {"name": "the phonons' Boltzmann equation with three-phonon, four-phonon and isotope scattering but none by spins, and wave-like tunnelling between branches, on forces from r²SCAN", "program": "The DFT code, phono3py 4.13 and FourPhonon 1.3, with our own scripts for the force constants", "known_error": "In our test of r²SCAN near 300 K on 44 crystals that are bonded in three dimensions, it lay typically 13% above single crystals' measured values and 50% above polycrystals', and one in ten was off by a factor of 2. None of those was a metal or a magnet, or held hydrogen."}, "notes": ["The crystal is taken as perfectly ordered, and any mixing of its elements on one kind of site, as in a solid solution, would usually lower the conductivity, and greatly if their masses differ widely.", "The conductivity is a mean over directions, for the perfect lattice as it is at 0 K, whether or not that survives to this temperature.", "The force constants were fitted to the forces in 40 randomly displaced supercells, with Born charges found by perturbation theory with PBEsol+U, on the crystal as relaxed in that, with a U of 2.5 eV on Ir.", "The strongest bonds set the cubic forces' share, which says little of a loosely held atom.", "The carriers' medians are weighted by the heat that each mode carries, and that of the free path needn't be the product of the other two. These medians follow whichever modes still carry the heat, so more scattering can raise them.", "The carriers' speed along a direction is only its part that way, and the figures that name no direction are of the mean.", "Branches are counted from the lowest at each wavevector.", "The phonons' mesh has 405 wavevectors, and a listed mode's share of the heat is that of all its equivalent wavevectors together. The modes nearest Γ also stand for the longer waves that the mesh misses, so their shares, and those of the lowest frequencies, depend on the mesh.", "Tunnelling between branches is in the conductivity, and is left out of the shares of the heat and of the medians.", "The heat capacity and the diffusivity too are the vibrations' alone.", "Wavevectors q are in the reciprocal axes of the conventional cell.", "The values leave out spin–orbit coupling.", "The remaining notes are on the crystal's structure and ground state.", "The magnetic orders were compared without spin–orbit coupling, which is strong on Ir, and can change which is lowest.", "r²SCAN can choose the wrong magnetic order, or give one to a crystal that really has none."], "caution": "The crystal's structure or ground state is in some doubt; see the notes after the results.", "structure": {"cell": {"a": 5.053, "c": 10.042}, "sites": [["Ca", "2b", 0, 0, 0], ["Ge", "2c", "1/3", "2/3", 0.25], ["Ir", "2d", "2/3", "1/3", 0.25], ["O", "12i", 0.0046, 0.3711, 0.1462]], "relaxed_in": "r²SCAN", "starting_structure": "a calculated one from the Alexandria database"}, "values": {"conductivity_W_per_m_K": 4.6, "conductivity_by_axis_W_per_m_K": {"a": 5.8, "b": 5.8, "c": 2.1}, "isotopically_pure_conductivity_W_per_m_K": 4.6, "conductivity_in_100_nm_grains_W_per_m_K": 3.5, "conductivity_by_axis_within_one_100_nm_grain_W_per_m_K": {"a": 4.5, "b": 4.5, "c": 1.6}, "frequency_below_which_heat_is_carried_in_100_nm_grains_cm-1": {"50%": 84, "90%": 177}, "percent_of_heat_by_the_lowest_three_branches_in_100_nm_grains": 51, "lattice_thermal_diffusivity_mm2_per_s": 1.5, "isochoric_heat_capacity_MJ_per_m3_K": 3.08, "heat_carriers": {"median_free_path_nm": 16, "median_speed_km_per_s": 2.8, "median_lifetime_ps": 6.2, "percent_of_heat_capacity_that_carries_half_the_heat": 1.2}, "heat_carriers_along_the_best_direction": {"median_speed_km_per_s": 2.6, "median_lifetime_ps": 6.0, "percent_of_heat_capacity_that_carries_half_the_heat": 0.73}, "heat_carriers_along_the_worst_direction": {"median_speed_km_per_s": 1.8, "median_lifetime_ps": 7.5, "percent_of_heat_capacity_that_carries_half_the_heat": 0.43}, "frequency_below_which_heat_is_carried_cm-1": {"50%": 74, "90%": 148}, "percent_of_heat_by_frequency_cm-1": {"0 to 50": 20, "50 to 100": 51, "100 to 150": 20, "150 to 200": 3, "200 to 250": 2, "250 to 300": 1, "over 300": 4}, "percent_of_heat_by_branch": {"1": 14, "2": 16, "3": 28, "4": 7, "5": 12, "6": 10, "7 to 54": 13}, "modes_that_carry_the_most_heat": [{"branch": 3, "at": "q = (1/9, 0, 0)", "equivalent_wavevectors": 6, "frequency_cm-1": 56, "speed_km_per_s": 6.5, "lifetime_ps": 21, "percent_of_heat": 11.3}, {"branch": 3, "at": "q = (1/9, 0, 1/5)", "equivalent_wavevectors": 12, "frequency_cm-1": 62, "speed_km_per_s": 5.8, "lifetime_ps": 7.5, "percent_of_heat": 5.2}, {"branch": 2, "at": "q = (1/9, 0, 1/5)", "equivalent_wavevectors": 12, "frequency_cm-1": 34, "speed_km_per_s": 3.4, "lifetime_ps": 14, "percent_of_heat": 3.3}, {"branch": 1, "at": "q = (1/9, 0, 1/5)", "equivalent_wavevectors": 12, "frequency_cm-1": 30, "speed_km_per_s": 2.8, "lifetime_ps": 21, "percent_of_heat": 3.3}, {"branch": 2, "at": "q = (1/9, 0, 0)", "equivalent_wavevectors": 6, "frequency_cm-1": 30, "speed_km_per_s": 3.5, "lifetime_ps": 15, "percent_of_heat": 2.5}, {"branch": 6, "at": "q = (2/9, 0, 1/5)", "equivalent_wavevectors": 12, "frequency_cm-1": 109, "speed_km_per_s": 5.1, "lifetime_ps": 4.8, "percent_of_heat": 2.0}, {"branch": 5, "at": "q = (1/9, 1/9, 0)", "equivalent_wavevectors": 6, "frequency_cm-1": 94, "speed_km_per_s": 5.9, "lifetime_ps": 6.3, "percent_of_heat": 2.0}, {"branch": 3, "at": "q = (0, 0, 1/5)", "equivalent_wavevectors": 2, "frequency_cm-1": 30, "speed_km_per_s": 4.3, "lifetime_ps": 30, "percent_of_heat": 1.9}], "heat_capacity_weighted_anharmonic_linewidth_percent_of_frequency": 2.7, "cubic_forces_at_classical_thermal_displacements_percent_of_harmonic": 19, "four_phonon_percent_of_heat_carrying_phonons_scattering": 7, "tunnelling_percent_of_conductivity": 8}, "ground_state": {"method": "r²SCAN", "program": "dft", "energy_above_hull_meV_per_atom": 12, "magnetic_order": "antiferromagnetic", "kind_of_order_is_decided_in_this_method": false}, "notes_on_the_results": {"notes": ["The forces are those of the antiferromagnetic state that was calculated, at 0 K. Its spins then have less symmetry than the crystal, so the fit averages the force constants over their domains, and misses the harmonic forces by 1.3%. Heat that the spins carry is left out, and so is their scattering of phonons. That scattering would lower the lattice's part, above all where the spins are disordered. In our test at 300 K, MnF₂, MnO and MnTe, and NiO and Fe₂O₃ with a U, came out at 0.7 to 1.4 times their measured conductivities, but Cr₂O₃ at 3.4 times.", "The conductivity would be 7% higher without four-phonon scattering, and unchanged in the relaxation-time approximation.", "Our own correction for the longest sound waves, which phono3py's mesh samples poorly, gives 12% of the conductivity.", "The grains' walls are taken to scatter every phonon. The conductivity in grains includes 0.38 W/(m K) of tunnelling, which was calculated again with the walls' scattering added to the modes' widths. The values by axis within one grain include tunnelling.", "Tunnelling isn't calculated again for the mean values without four-phonon scattering and with one isotope of each element, but is held at 0.38 W/(m K).", "By the fitted force constants, the lowest optical mode at Γ is 67 cm⁻¹, moving the atoms mostly perpendicular to c, with 55% of its kinetic energy on Ir, 25% on O and 20% on Ge; and the lowest mode of the waves that double the cell, at A, is 45 cm⁻¹, moving the atoms mostly perpendicular to c, with 50% of its kinetic energy on Ir, 24% on O and 19% on Ge. A mode can be low because its atoms are heavy, so these shares needn't show which atom is held most loosely.", "A separate calculation of its harmonic spectrum, by frozen waves, found no imaginary mode at its own wavevectors.", "The remaining notes are on the crystal's structure and ground state.", "The magnetic order is undecided, since the states that were compared may fill their orbitals differently.", "Without a U, the gap in r²SCAN of a compound with moments on an open d shell can be several times too narrow."]}, "run_times": {"this_property": ["Drawing of randomly displaced supercells: 2 s on 4 vCPUs (AMD EPYC).", "r²SCAN single point, 44 runs (spin-polarised): from 35 s (144 atoms, 4 k-points) to 2.9 min (180 atoms, 9 k-points) on 16 vCPUs (AMD EPYC), summing to 48 min.", "PBEsol+U single point, 6 runs (36 atoms, 24 k-points, spin-polarised): 23 to 89 s each on 4 vCPUs (AMD EPYC), summing to 5.9 min.", "PBEsol+U single point, 2 runs (36 atoms, spin-polarised): 17 s (90 k-points) and 25 s (96 k-points) on 16 vCPUs (AMD EPYC).", "PBEsol+U search for the lowest filling of the orbitals (36 atoms, 6 k-points, spin-polarised, light settings): 17 s on 4 vCPUs (AMD EPYC).", "PBEsol+U relaxation (36 atoms, 54 k-points, spin-polarised, 6 steps): 47 s on 16 vCPUs (AMD EPYC).", "PBEsol+U single point with band energies, 4 runs (36 atoms, 90 k-points, spin-polarised): from 24 s (bands at 10 k-points) to 76 s (bands at 122 k-points) on 16 vCPUs (AMD EPYC), summing to 2.7 min.", "PBEsol+U DFPT permittivity and Born charges with their ground state (36 atoms, 90 k-points, further k-points of its own for the field's response, spin-polarised): 4.0 min on 16 vCPUs (AMD EPYC).", "phono3py and FourPhonon, phonon Boltzmann transport with three-phonon scattering and randomly sampled four-phonon processes, after a fit of force constants to given forces (18 atoms, 405 three-phonon q-points): 3.9 min on 16 vCPUs (AMD EPYC).", "Together these used 17 vCPU-hours."]}}